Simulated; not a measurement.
{"formula": "CdS", "space_group": "P6_3mc", "property": "relaxed structure and formation energy", "method": {"name": "r²SCAN+rVV10", "program": "dft", "known_error": "On compounds with a large volume per atom in our tests, it missed measured formation enthalpies by 0.06 eV per atom and volumes by 1.7% on average. Its competing phases and elements may have used one too. Put on one zero, their energies agreed within 0.13 meV per atom in nine of ten, but about one magnetic run in fifty ended in another state."}, "notes": ["A learned potential took the relaxation's first steps, and DFT finished it. No distortion of lower symmetry was looked for, except any that an order of spins or orbitals brings, so the crystal may be unstable against one.", "The hull is built from a list of measured and predicted phases of these elements, in the same method. Most of those were relaxed by a learned potential and then loosely by DFT, which in a few left the potential's cell as it was.", "A label such as Cd1 counts that element's sites, in the structure's order.", "A crystal with this formula and space group has been made, but this one began from another, predicted structure, and needn't have the same arrangement of atoms.", "The formation energy is relative to hcp Cd and orthorhombic S₈.", "The gap in r²SCAN+rVV10 is typically 20 to 30% too narrow, by our tests."], "structure": {"cell": {"a": 4.141, "c": 13.489}, "sites": [["Cd", "2a", 0, 0, 0], ["Cd", "2b", "1/3", "2/3", 0.2502], ["S", "2a", 0, 0, 0.188], ["S", "2b", "1/3", "2/3", 0.4382]], "relaxed_in": "r²SCAN+rVV10", "before_relaxation": {"source": "a calculated one from the Alexandria database", "space_group": "P6_3mc", "cell": {"a": 4.193, "c": 13.679}, "sites": [["Cd", "2a", 0, 0, 0], ["Cd", "2b", "1/3", "2/3", 0.2502], ["S", "2a", 0, 0, 0.1878], ["S", "2b", "1/3", "2/3", 0.4379]]}}, "values": {"formation_energy_eV_per_atom": -0.785, "energy_above_hull_meV_per_atom": 0, "cohesive_energy_eV_per_atom": 2.99, "band_gap_eV": 1.56, "gap_is_direct": true, "least_direct_gap_eV": 1.56, "density_g_per_cm3": 4.79, "volume_Å3_per_atom": 25.04, "magnetic_order": "none", "dimensions_of_bonding": 3, "is_polar": true, "nearest_neighbours_Å": {"Cd–S": 2.53}, "neighbours": {"Cd1": "4 S (3 at 2.53 and 1 at 2.54 Å) [CdS₄ tetrahedron]", "Cd2": "4 S (3 at 2.53 and 1 at 2.54 Å) [CdS₄ tetrahedron]", "S1": "4 Cd (3 at 2.53 and 1 at 2.54 Å)", "S2": "4 Cd (3 at 2.53 and 1 at 2.54 Å)"}, "lowest_mixture_of_other_formulas": [{"formula": "CdS2", "space_group": "Pa-3", "share_of_atoms": 0.5, "formation_energy_eV_per_atom": -0.504, "structure_is_from": "the Materials Project"}, {"formula": "Cd2S", "space_group": "P3m1", "share_of_atoms": 0.5, "formation_energy_eV_per_atom": -0.277, "structure_is_from": "the Materials Project"}], "energy_above_that_mixture_meV_per_atom": -394}, "measured": ["Measured on CdS (phase not stated): band gap 2.4 eV (bulk crystal).", "Measured on CdS (sphalerite, F-43m): band gap 2.4 eV.", "Measured on CdS (wurtzite, zincblende): band gap 2.42 eV (300 K, direct).", "Measured on CdS (sphalerite, F-43m): band gap 2.42 eV (298 K).", "Measured on CdS (cubic, F-43m): band gap 2.48 eV.", "Measured on CdS (phase not stated): cohesive energy 128 kcal/mol, or 2.78 eV per atom (atomization energy per formula unit).", "Measured on CdS (phase not stated): cohesive energy 128 kcal/mol (atomization energy per formula unit).", "Measured on CdS (hexagonal, P63mc): density 4.8 g/cm³.", "Measured on CdS (wurtzite, zincblende): density 4.82 g/cm³ (300 K).", "Measured on CdS (greenockite, P63mc): formation enthalpy -161.9 kJ/mol (298.15 K).", "Measured on CdS (hexagonal, P63mc): formation enthalpy -161.9 kJ/mol.", "Measured on CdS (F-43m): volume 24.81 Å³/atom (diffraction)."], "notes_on_the_results": {"notes": ["Through its 4 S, each Cd shares corners with 12 Cd (Cd–S–Cd 109 to 110°).", "Another structure of this formula, a measured one (COD 1011251) in space group F-43m, lies 1 meV per atom above the crystal, which counts as a tie, and has nearly the same volume.", "The relaxed crystal is itself among the listed phases.", "No moments survive from a start with parallel spins.", "The band gap is direct, at Γ."]}, "run_times": {"relaxation_and_ground_state": ["The learned potential PET-MAD, first guess at the structure, which DFT may not use (8 atoms): 8 s on 4 vCPUs (AMD EPYC).", "r²SCAN+rVV10 single point, 2 runs (8 atoms): 12 s (243 k-points) and 16 s (72 k-points, spin-polarised) on 4 vCPUs (AMD EPYC).", "r²SCAN+rVV10 relaxation (8 atoms, 72 k-points, 5 steps): 15 s on 4 vCPUs (AMD EPYC).", "r²SCAN+rVV10 single point with band energies, 2 runs (8 atoms, 72 k-points): 10 s (bands at 3 k-points) and 16 s (bands at 46 k-points) on 4 vCPUs (AMD EPYC).", "Together these used 5.1 vCPU-minutes."]}}